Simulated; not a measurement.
{"formula": "Mn2Co2GeSi", "space_group": "Pmc2_1", "property": "relaxed structure and formation energy", "method": {"name": "r²SCAN", "program": "dft", "known_error": "On magnetic metals in our tests, it missed measured formation enthalpies by 0.08 eV per atom and volumes by 2% on average. Its competing phases and elements may have used any of our builds. Put on one zero, their energies agreed within 0.13 meV per atom in nine of ten, but about one magnetic run in fifty ended in another state."}, "notes": ["A learned potential took the relaxation's first steps, and DFT finished it. No distortion of lower symmetry was looked for, except any that an order of spins or orbitals brings, so the crystal may be unstable against one.", "The hull is built from a list of measured and predicted phases of these elements, in the same method. Most of those were relaxed by a learned potential and then loosely by DFT, which in a few left the potential's cell as it was.", "In our tests the cohesive energies of 22 transition metals missed by 0.4 eV per atom on average, and a compound carries its elements' errors in proportion.", "The states at the Fermi level are averaged over about 0.1 eV.", "A label such as Mn1 counts that element's sites, in the structure's order.", "Our list of phases has no other structure of this formula, so none was compared.", "The relaxed crystal is itself among the listed phases, one from the Materials Project.", "r²SCAN puts the magnetic metals Cr, Fe and Co too low in energy beside many of their compounds, so one that has been made can seem unstable, most of all where that element is among its competing phases. In our tests, the formation energies of CoSb, Co₂P, Zr₂Co, HfCo₂, FeGe, FeSi and Cr₃Si lay about 0.1 to 0.2 eV per atom above measured ones, but those of Pt's alloys with Cr or Fe (CrPt₃, FePt, FePt₃ and Fe₃Pt) lay about as far below.", "r²SCAN can give a metal moments that are too large, or that the real one lacks, and can choose the wrong order.", "r²SCAN's large moments on Mn made several metals' volumes over 5% too large in our tests."], "values": {"formation_energy_eV_per_atom": -0.342, "energy_above_hull_meV_per_atom": 37, "cohesive_energy_eV_per_atom": 4.42, "band_gap_eV": 0.0, "states_at_fermi_level_per_eV_per_atom": 0.15, "unenhanced_sommerfeld_coefficient_mJ_per_K2_per_mol_of_atoms": 0.36, "density_g_per_cm3": 7.28, "volume_Å3_per_atom": 12.49, "magnetic_order": "ferromagnetic", "kind_of_order_is_decided_in_this_method": true, "net_moment_μB_per_formula_unit": 7.98, "dimensions_of_bonding": 3, "is_polar": true, "nearest_neighbours_Å": {"Co–Si": 2.24, "Co–Ge": 2.3, "Mn–Si": 2.56}, "neighbours": {"Mn1": "4 Si (2 at 2.56 and 2 at 2.58 Å), 6 Co at 2.60 to 2.84 Å, 1 Ge at 2.62 Å and 2 Mn at 3.02 Å", "Mn2": "1 Si at 2.57 Å, 4 Ge (2 at 2.59 and 2 at 2.60 Å), 6 Co at 2.71 to 2.84 Å and 2 Mn at 3.05 Å", "Co1": "2 Si at 2.25 Å, 2 Ge at 2.34 and 2.36 Å, 6 Mn at 2.60 to 2.84 Å and 2 Co at 2.78 Å [distorted cuboctahedron]", "Co2": "2 Si at 2.24 and 2.25 Å, 2 Ge at 2.30 Å, 6 Mn at 2.69 to 2.84 Å and 2 Co at 2.78 Å", "Ge": "4 Co (2 at 2.30, 1 at 2.34 and 1 at 2.36 Å) and 5 Mn (2 at 2.59, 2 at 2.60 and 1 at 2.62 Å)", "Si": "4 Co (1 at 2.24 and 3 at 2.25 Å) and 5 Mn (2 at 2.56, 1 at 2.57 and 2 at 2.58 Å)"}, "shortest_distances_of_other_pairs_Å": {"Si–Si": 3.39, "Ge–Ge": 3.43, "Ge–Si": 3.64}, "lowest_mixture_of_other_formulas": [{"formula": "Co2MnSi", "space_group": "Fm-3m", "share_of_atoms": 0.667, "formation_energy_eV_per_atom": -0.49, "structure_is_from": "the Materials Project"}, {"formula": "Mn5Ge3", "space_group": "P6_3/mcm", "share_of_atoms": 0.267, "formation_energy_eV_per_atom": -0.193, "structure_is_from": "the Materials Project"}, {"formula": "Ge", "share_of_atoms": 0.067}], "energy_above_that_mixture_meV_per_atom": 37}, "structure": {"cell": {"a": 3.76, "b": 6.835, "c": 5.83}, "sites": [["Mn", "2a", 0, 0.0569, 0], ["Mn", "2b", 0.5, 0.4347, 0.0339], ["Co", "2a", 0, 0.3004, 0.3429], ["Co", "2b", 0.5, 0.1853, 0.6662], ["Ge", "2a", 0, 0.3684, 0.7394], ["Si", "2b", 0.5, 0.126, 0.2867]], "relaxed_in": "r²SCAN", "before_relaxation": {"source": "a calculated one from the Materials Project", "space_group": "Pmc2_1", "cell": {"a": 3.713, "b": 6.96, "c": 5.771}, "sites": [["Mn", "2a", 0, 0.0591, 0], ["Mn", "2b", 0.5, 0.4326, 0.0552], ["Co", "2a", 0, 0.3026, 0.3575], ["Co", "2b", 0.5, 0.1822, 0.6746], ["Ge", "2a", 0, 0.37, 0.7603], ["Si", "2b", 0.5, 0.1264, 0.289]]}}, "notes_on_the_results": {"notes": ["The formation energy is relative to antiferromagnetic δ-Mn (lower in r²SCAN than its usual form), ferromagnetic fcc Co (lower in r²SCAN than its usual form), diamond Ge and diamond Si.", "Its electrons could fill whole bands, but these overlap the next by at least 1.18 eV."]}, "run_times": {"relaxation_and_ground_state": ["r²SCAN single point, 32 runs (spin-polarised): from 18 s (12 atoms, 60 k-points) to 3.5 min (24 atoms, 160 k-points, light settings) on 4 vCPUs, summing to 44 min.", "r²SCAN single point, 8 runs (spin-polarised): from 12 s (12 atoms, 320 k-points, light settings) to 35 s (24 atoms, 294 k-points) on 16 vCPUs, summing to 3.0 min.", "r²SCAN relaxation (12 atoms, 240 k-points, spin-polarised, 7 steps): 99 s on 4 vCPUs (Intel Xeon 6975P-C).", "r²SCAN relaxation, 2 runs (spin-polarised): 23 s (12 atoms, 240 k-points, 6 steps) and 27 s (24 atoms, 140 k-points, 7 steps) on 16 vCPUs (AMD EPYC).", "r²SCAN relaxation (24 atoms, 140 k-points, spin-polarised, 7 steps): 8 s on one H100 GPU.", "r²SCAN single point (12 atoms, 320 k-points, spin-polarised, light settings): 2.7 min on 4 vCPUs (AMD EPYC 9R45).", "r²SCAN single point with band energies (12 atoms, 588 k-points, bands at 256 k-points, spin-polarised): 37 s on 16 vCPUs (AMD EPYC).", "r²SCAN single point with band energies (12 atoms, 588 k-points, bands at 8 k-points, spin-polarised): 5.2 min on 4 vCPUs (Intel Xeon Platinum 8259CL).", "Together these used 4.8 vCPU-hours and 8 s of an H100."]}}